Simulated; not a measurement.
{"formula": "MnHf3N4", "space_group": "I4/mmm", "property": "plasma frequency and Fermi velocity", "method": {"name": "r²SCAN", "program": "The DFT code and BoltzTraP2 26.3.1", "known_error": "In our tests on 28 metals, its plasma frequencies missed the measured ones by 13% in the median and were mostly too high, most of all in the magnets Fe and FeSn, at 1.7 and 2.6 times the measured."}, "notes": ["BoltzTraP2 interpolated the bands from 10175 irreducible k-points. The sums over the Fermi surface are at 300 K, without spin–orbit coupling, averaged over magnetic domains. The plasma frequency is Drude's, unscreened. All electrons are taken to have one mean free path λ, which isn't calculated. Correlations that make electrons heavier are left out.", "These are the figures of the magnetic order that is given, and can change much with that order.", "The remaining notes are on the crystal's structure and ground state.", "r²SCAN can give a metal moments that are too large, or that the real one lacks, and can choose the wrong order."], "values": {"plasma_frequency_eV": 4.81, "rms_fermi_velocity_1e5_m_per_s": 6.99, "resistivity_times_mean_free_path_1e-16_ohm_m2": 15.8, "lowest_plasma_frequency_eV": 4.45, "highest_plasma_frequency_eV": 4.98, "resistivity_times_mean_free_path_along_best_axis_1e-16_ohm_m2": 15.3, "resistivity_times_mean_free_path_along_worst_axis_1e-16_ohm_m2": 17.0}, "structure": {"cell": {"a": 4.488, "c": 9.054}, "sites": [["Mn", "2a", 0, 0, 0], ["Hf", "2b", 0, 0, 0.5], ["Hf", "4d", 0, 0.5, 0.25], ["N", "4c", 0, 0.5, 0], ["N", "4e", 0, 0, 0.2534]], "relaxed_in": "r²SCAN", "starting_structure": "a calculated one from the Alexandria database"}, "ground_state": {"method": "r²SCAN", "program": "dft", "energy_above_hull_meV_per_atom": 19, "magnetic_order": "antiferromagnetic"}, "notes_on_the_results": {"notes": ["The plasma frequency is 4.98 eV in the ab plane and 4.45 along c, with a root mean square of 4.81. On their own k-mesh, these sums have 0.21 states per eV and atom at the Fermi level.", "The resistivity times λ is 15.3 × 10⁻¹⁶ Ω m² in the ab plane and 17.0 along c, with a harmonic mean of 15.8."]}, "run_times": {"this_property": ["r²SCAN single point with band energies, 27 runs (16 atoms, 480 k-points, spin-polarised): from 28 s (bands at 80 k-points) to 2.4 min (bands at 847 k-points) on 16 vCPUs, summing to 37 min.", "BoltzTraP2, band interpolation and Boltzmann transport, 4 runs (16 atoms, 12 bands): from 10 s (80 irreducible k-points) to 24 s (1,304 irreducible k-points) on 4 vCPUs (AMD EPYC), summing to 58 s.", "BoltzTraP2, band interpolation and Boltzmann transport, 2 runs (16 atoms, 12 bands): 46 s (3,846 irreducible k-points) and 8.9 min (10,175 irreducible k-points) on 32 vCPUs (AMD EPYC).", "Together these used 15 vCPU-hours."]}}